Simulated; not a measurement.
{"formula": "W2RhB2", "space_group": "Immm", "property": "optical response and colour of a metal", "method": {"name": "r²SCAN", "program": "dft", "known_error": "In our tests on 21 metals, its reflectance near 633 nm missed the measured one by 4 percentage points in the median, but by 19 to 28 in copper, TiN and AuAl₂, and in an earlier test by 38 in VN."}, "notes": ["The spectrum is that of independent particles, without local fields or spin–orbit coupling. The free electrons' damping isn't calculated, but taken as 0.1 eV. The transitions between bands are smeared by 0.1 eV, and their lifetimes, which would smooth peaks and dips, are left out.", "A reflectance is a flat surface's at normal incidence, and the colour is that of its mirror reflection in daylight. They and ε are means over polarisations. The film is free-standing and has that mean ε, and the sunlight is AM1.5G. The sphere is far smaller than the wavelength, and a value for a range is a mean over photon energy.", "The lowest plasmon is taken as the first energy at which ε₁ rises through zero with an ε₂ under 2, or under 5 if that zero is sharp."], "structure": {"cell": {"a": 3.215, "b": 4.737, "c": 7.307}, "sites": [["W", "4i", 0, 0, 0.3052], ["Rh", "2b", 0, 0.5, 0.5], ["B", "4g", 0, 0.3115, 0]], "relaxed_in": "r²SCAN", "starting_structure": "a calculated one from the Alexandria database"}, "values": {"unscreened_plasma_energy_of_free_electrons_eV": 4.43, "least_unscreened_plasma_energy_over_polarisations_eV": 3.51, "polarisation_of_plasmon_and_onset": "along b", "lowest_plasmon_eV": null, "interband_onset_eV": null, "reflectance_percent": {"450 nm": 54, "550 nm": 58, "633 nm": 60, "650 nm": 60}, "permittivity_at_633_nm": {"ε1": 3.2, "ε2": 33}, "interband_ε2": {"0.5 eV": 45, "0.75 eV": 40, "1 eV": 44, "1.25 eV": 38, "1.5 eV": 29, "2 eV": 32, "3 eV": 18, "5 eV": 12}, "colour_CIELAB": {"L*": 81, "a*": 1, "b*": 3, "C*": 4}, "sunlight_absorbed_by_an_opaque_piece_percent": 41, "daylight_through_a_10_nm_film_percent": 17, "width_of_hyperbolic_range_eV": 0.0, "absorption_of_a_small_sphere_in_water_um2_per_um3": {"400 to 700 nm": 11, "700 to 1350 nm": 3.8}, "mean_interband_ε2_from_800_to_2500_nm": 39}, "ground_state": {"method": "r²SCAN", "program": "dft", "energy_above_hull_meV_per_atom": 10, "magnetic_order": "none"}, "notes_on_the_results": {"notes": ["The free electrons' plasma energy is 4.43 eV (4.2 along a, 5.4 along b and 3.5 along c). The plasmon is given for light polarised along b, where the crystal conducts best. That polarisation's ε₁ first rises through zero at 0.93 eV, but with an ε₂ of 53 that is too damped to count as a plasmon. That polarisation has no plasmon up to 24 eV.", "For light polarised along b, the ε₂ of the transitions between bands is already over 1 at 0.3 eV, the lowest energy that is looked at, so no onset is given.", "At 633 nm, by axis, ε is 12 + 31i along a, −9.2 + 39i along b and 6.7 + 29i along c. Depending on the polarisation, it reflects 56% along a, 68% along b and 57% along c, a contrast of 11 points by the unrounded values.", "The absorption of a small sphere of it in water has no strong, clear peak between 0.5 and 5 eV, but rises to 39 μm² per μm³ by 5 eV. The sphere's plasmon needs ε₁ near −3.5 and a small ε₂.", "From 4.20 eV to 6.13 eV, ε₁ is negative for one polarisation and positive for another, and that is the widest of several such stretches. But to count as hyperbolic it has to be larger in size than ε₂ in both, and no such range is 0.05 eV wide. Within that stretch it comes nearest at 5.12 eV, where ε is −5.2 + 12i along a, 4.2 + 13i along b and −1.2 + 10i along c."]}, "run_times": {"this_property": ["r²SCAN single point with independent-particle optics (5 atoms, 1,080 k-points, 60 bands, k·p interpolation between the k-points): 60 s on 4 vCPUs (AMD EPYC)."]}}